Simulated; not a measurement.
{"formula": "MoCrCoIr", "space_group": "Pmmm", "property": "relaxed structure and formation energy", "method": {"name": "r²SCAN", "program": "dft", "known_error": "On magnetic metals in our tests, it missed measured formation enthalpies by 0.08 eV per atom and volumes by 2% on average. Its competing phases and elements may have used any of our builds. Put on one zero, their energies agreed within 0.13 meV per atom in nine of ten, but about one magnetic run in fifty ended in another state."}, "notes": ["A learned potential took the relaxation's first steps, and DFT finished it. No distortion of lower symmetry was looked for, except any that an order of spins or orbitals brings, so the crystal may be unstable against one.", "The values with spin–orbit coupling rest on a further run, with no atom moved and the spins started along c. All the others leave it out.", "The hull is built from a list of measured and predicted phases of these elements, in the same method. Most of those were relaxed by a learned potential and then loosely by DFT, which in a few left the potential's cell as it was.", "In our tests the cohesive energies of 22 transition metals missed by 0.4 eV per atom on average, and a compound carries its elements' errors in proportion.", "The states at the Fermi level are averaged over about 0.1 eV.", "Our list of phases has no other structure of this formula, so none was compared.", "r²SCAN puts the magnetic metals Cr, Fe and Co too low in energy beside many of their compounds, so one that has been made can seem unstable, most of all where that element is among its competing phases. In our tests, the formation energies of CoSb, Co₂P, Zr₂Co, HfCo₂, FeGe, FeSi and Cr₃Si lay about 0.1 to 0.2 eV per atom above measured ones, but those of Pt's alloys with Cr or Fe (CrPt₃, FePt, FePt₃ and Fe₃Pt) lay about as far below.", "r²SCAN can give a metal moments that are too large, or that the real one lacks, and can choose the wrong order."], "values": {"formation_energy_eV_per_atom": -0.019, "energy_above_hull_meV_per_atom": 151, "cohesive_energy_eV_per_atom": 5.26, "band_gap_eV": 0.0, "states_at_fermi_level_per_eV_per_atom": 0.81, "unenhanced_sommerfeld_coefficient_mJ_per_K2_per_mol_of_atoms": 1.91, "density_g_per_cm3": 12.51, "volume_Å3_per_atom": 13.24, "magnetic_order": "ferrimagnetic", "kind_of_order_is_decided_in_this_method": true, "net_moment_μB_per_formula_unit": 0.62, "formation_energy_with_spin_orbit_eV_per_atom": -0.023, "band_gap_with_spin_orbit_eV": 0.0, "states_at_fermi_level_with_spin_orbit_per_eV_per_atom": 0.81, "dimensions_of_bonding": 3, "is_polar": false, "nearest_neighbours_Å": {"Co–Ir": 2.63, "Mo–Cr": 2.63}, "neighbours": {"Mo": "4 Cr at 2.63 Å, 4 Co at 2.65 Å and 4 Ir at 2.68 Å [cuboctahedron]", "Cr": "4 Mo at 2.63 Å, 4 Ir at 2.65 Å and 4 Co at 2.68 Å [cuboctahedron]", "Co": "4 Ir at 2.63 Å, 4 Mo at 2.65 Å and 4 Cr at 2.68 Å [cuboctahedron]", "Ir": "4 Co at 2.63 Å, 4 Cr at 2.65 Å and 4 Mo at 2.68 Å [cuboctahedron]"}, "shortest_distances_of_other_pairs_Å": {"Mo–Mo": 3.69, "Cr–Cr": 3.69, "Co–Co": 3.69, "Ir–Ir": 3.69}, "lowest_mixture_of_other_formulas": [{"formula": "MoIr", "space_group": "Pmma", "share_of_atoms": 0.5, "formation_energy_eV_per_atom": -0.34, "structure_is_from": "the Materials Project"}, {"formula": "Co", "share_of_atoms": 0.25}, {"formula": "Cr", "share_of_atoms": 0.25}], "energy_above_that_mixture_meV_per_atom": 151}, "structure": {"cell": {"a": 3.686, "b": 3.816, "c": 3.765}, "sites": [["Mo", "1a", 0, 0, 0], ["Cr", "1d", 0.5, 0, 0.5], ["Co", "1f", 0.5, 0.5, 0], ["Ir", "1g", 0, 0.5, 0.5]], "relaxed_in": "r²SCAN", "before_relaxation": {"source": "a calculated one from the Alexandria database", "space_group": "Pmmm", "cell": {"a": 3.664, "b": 3.782, "c": 3.782}, "sites": [["Mo", "1a", 0, 0, 0], ["Cr", "1d", 0.5, 0, 0.5], ["Co", "1f", 0.5, 0.5, 0], ["Ir", "1g", 0, 0.5, 0.5]]}}, "notes_on_the_results": {"notes": ["The formation energy is relative to bcc Mo, antiferromagnetic bcc Cr, ferromagnetic fcc Co (lower in r²SCAN than its usual form) and fcc Ir."]}, "run_times": {"relaxation_and_ground_state": ["The learned potential PET-OMat, first guess at the structure, which DFT may not use (4 atoms): 9 s on 4 vCPUs (AMD EPYC).", "r²SCAN single point, 2 runs (spin-polarised): 1.8 min (8 atoms, 448 k-points, light settings) and 1.9 min (4 atoms, 200 k-points) on 4 vCPUs (Intel Xeon).", "r²SCAN relaxation, 5 runs (spin-polarised): from 10 s (4 atoms, 686 k-points, 7 steps) to 25 s (8 atoms, 7×7×7 k-mesh, 9 steps) on 16 vCPUs, summing to 93 s.", "r²SCAN single point, 13 runs (light settings): from 11 s (4 atoms, 810 k-points) to 61 s (8 atoms, 448 k-points, spin-polarised) on 4 vCPUs (Intel Xeon), summing to 6.8 min.", "r²SCAN single point, 3 runs (8 atoms, spin-polarised): from 9 s (448 k-points, light settings) to 39 s (2,025 k-points) on 16 vCPUs, summing to 67 s.", "r²SCAN single point with band energies (4 atoms, 4,050 k-points, bands at 615 k-points, spin-polarised): 19 s on 16 vCPUs (AMD EPYC).", "r²SCAN single point with density of states (4 atoms, 2,662 k-points, spin-polarised): 15 s on 16 vCPUs (AMD EPYC).", "r²SCAN+SOC single point with density of states (4 atoms, 2,662 k-points): 24 s on 16 vCPUs (AMD EPYC).", "Together these used 1.7 vCPU-hours."]}}